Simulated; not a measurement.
{"formula": "Na3Fe(SO4)3", "space_group": "R-3", "property": "band gap and magnetic moments under pressure", "method": {"name": "r²SCAN+U (U = 2.5 eV on Fe), from cells of slightly less and more volume with the shape and atoms relaxed, at 0 K", "program": "dft", "known_error": "In our tests of r²SCAN on nine mostly stiff crystals without moments, the gap's dE/d ln V was on average 1.0 eV from the measured one and its dE/dP 7 meV per GPa, though a soft crystal's error per GPa can be many times that, and those tests say nothing of a magnet's slopes."}, "notes": ["The remaining notes are on the crystal's structure and ground state.", "In our tests on oxides, the gap in r²SCAN with a U missed measured ones by 0.5 eV on average, and was about as often too wide as too narrow.", "r²SCAN+U can choose the wrong magnetic order, or give one to a crystal that really has none."], "caution": "Some of these results are doubtful; see the notes after them.", "structure": {"cell": {"a": 13.364, "c": 9.15}, "sites": [["Na", "18f", 0.0274, 0.4423, 0.3268], ["Fe", "3a", 0, 0, 0], ["Fe", "3b", 0, 0, 0.5], ["S", "18f", 0.0227, 0.187, 0.2403], ["O", "18f", -0.0149, 0.1185, 0.3805], ["O", "18f", 0.0293, 0.7389, 0.7588], ["O", "18f", 0.0359, 0.8966, 0.8823], ["O", "18f", 0.0855, 0.5661, 0.8902]], "relaxed_in": "r²SCAN+U (U = 2.5 eV on Fe)", "starting_structure": "a calculated one from the Materials Project"}, "values": {"gap_slope_with_pressure_meV_per_GPa": 21.6, "gap_slope_with_log_volume_eV": -0.97, "least_direct_gap_slope_with_log_volume_eV": -0.97, "log_moment_slope_with_log_volume": 0.0, "hydrostatic_bulk_modulus_GPa": 44.8}, "ground_state": {"method": "r²SCAN+U", "program": "dft", "energy_above_hull_meV_per_atom": 0, "band_gap_eV": 2.4, "magnetic_order": "ferrimagnetic"}, "notes_on_the_results": {"notes": ["With 2% less and more volume (steps of 0.02 in ln V), and the shape and atoms relaxed, in the same magnetic order, the pressure changes by +0.95 and −0.84 GPa, which is a bulk modulus of 44.8 GPa. Each 1% of volume changes a by 0.40% and c by 0.21%.", "The r²SCAN+U gap changes by +20 meV when squeezed and by −19 meV when stretched, so dE/d ln V is −0.97 eV and dE/dP is 21.6 meV per GPa.", "The gap stays direct, so the least direct gap has nearly the same slope.", "The integral of the spin density's size, which is 0.26 μB per atom, changes by −0.01% when squeezed and by +0.01% when stretched, so d ln m/d ln V is 0.00.", "A slope of under 1 eV in the volume is within the method's error, so even its sign is unsure.", "The remaining notes are on the crystal's structure and ground state.", "Its opposed Fe moments are equal, as in an antiferromagnet, and it counts as ferrimagnetic only because no symmetry relates their sites."]}, "run_times": {"this_property": ["r²SCAN+U relaxation in a fixed cell, 5 runs (38 atoms, 100 k-points, spin-polarised): from 31 s (2 steps) to 76 s (6 steps) on 16 vCPUs (AMD EPYC), summing to 4.8 min.", "r²SCAN+U single point with band energies, 3 runs (38 atoms, 100 k-points, bands at 30 k-points, spin-polarised): 29 to 32 s each on 16 vCPUs (AMD EPYC), summing to 92 s.", "Together these used 1.7 vCPU-hours."]}}